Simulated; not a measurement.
{"formula": "TiV2Sb", "space_group": "Ama2", "property": "Bader charges", "method": {"name": "r²SCAN, with Bader's analysis of the density", "program": "our DFT code", "known_error": "In our tests on over 100 crystals, our DFT code's and VASP's mean charges of an element differed by 0.01 e in the median, and by about 0.3 e at most, in perchlorates, where our DFT code's match a calculation with all the electrons."}, "notes": ["Sites are numbered by element in the order of the structure's list, and are given only where an element's atoms differ by 0.05 e or more.", "A Bader charge is not an oxidation state: in a salt it's usually smaller, and in an alloy it also counts how the atoms share the space.", "Our own script averages the atoms' charges, and gives any maximum of the density on a bond between two like atoms of a non-metal or metalloid to those atoms.", "Electrons between the atoms, as in an electride, count as an atom's unless the density has a maximum there.", "The values leave out spin–orbit coupling.", "The remaining notes are on the crystal's structure and ground state.", "r²SCAN can give a metal moments that are too large, or that the real one lacks, and can choose the wrong order."], "structure": {"cell": {"a": 5.025, "b": 7.093, "c": 7.12}, "sites": [["Ti", "4b", 0.25, 0.1275, 0], ["V", "4a", 0, 0, 0.3767], ["V", "4b", 0.25, 0.3766, 0.2524], ["Sb", "4b", 0.25, 0.2476, 0.6257]], "relaxed_in": "r²SCAN", "starting_structure": "a calculated one from the Open Quantum Materials Database"}, "values": {"mean_charges_e": {"Ti": 0.95, "V": 0.29, "Sb": -1.53}, "charges_of_unlike_sites_e": {"V1": 0.36, "V2": 0.22}, "mean_basin_volumes_Å3": {"Ti": 11.4, "V": 13.6, "Sb": 24.7}}, "ground_state": {"method": "r²SCAN", "program": "our DFT code", "energy_above_hull_meV_per_atom": 43, "magnetic_order": "antiferromagnetic"}, "run_times": {"this_property": ["Our DFT code, r²SCAN single point with Bader charges (16 atoms, 350 k-points, spin-polarised): 78 s on 16 vCPUs (AMD EPYC)."]}}